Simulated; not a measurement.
{"material": "amorphous W₅₈Ta₂₆Si₁₆", "family": "amorphous metals", "design": {"base": "W", "second": "Si", "second_percent": 16, "third": "Ta", "third_percent": 26, "fourth": null, "fourth_percent": 0}, "nominal_atomic_percent": {"Si": 16.0, "Ta": 26.0, "W": 58.0}, "method": "One cell of this glass, which learned potentials quenched from the melt and DFT then relaxed. One cell's values scatter about the glass's. So fast a quench leaves more disorder than a real glass has, and the composition may really crystallise or unmix. VASP then calculated the cells in r²SCAN at one k-point, without spin. A cell counts as relaxed if no force is over 0.15 eV/Å. For the moduli, our DFT code relaxed the atoms of this cell further, to a tolerance of 0.01 eV/Å, in r²SCAN at one k-point, at VASP's volume and with spin treated as in VASP. No atom moved by more than 0.02 Å. Our DFT code then relaxed the atoms again under each of six strains, at ±1%. A cell gives no moduli if an atom then moves by over 0.15 Å. One k-point is coarse for a metal, so a finer mesh could move the moduli either way. The moduli are Voigt's averages, an upper bound. Neighbours are counted within the mean of their solid-angle shells, and their means are over the atoms. The mean bond length averages each kind of bond's median. The formation energy is from the elements' crystals and molecules, whose runs had their own cutoff and k-meshes, with no correction.", "check_against_measurements": {"summary": "Against measurements on amorphous metals, this method's mean error, and its root-mean-square error in a change, were: density 3% high and 9% (31 cases); Young's modulus 9% low and 17% (58 cases, and 2 with no value). Over amorphous materials of all sorts, they were 1% high and 2% for 50 bond lengths, and 1% high and 13% for 53 coordination numbers. No formation energy or thermal conductivity was compared. Magnetisations were compared almost only for alloys rich in Fe, Co and Ni. The spins start parallel, so a dilute alloy can keep a moment here and really be no ferromagnet, as Co₄₅Y₅₅ did, with 0.12 T. Moduli for which DFT relaxed the atoms under strain, as here, weren't compared with measurements. In those that were, a learned potential proposed how the atoms shift, which relaxes them less fully, and so gives stiffer values. So this record's method is probably further below measured moduli, on average, than that comparison shows.", "properties": {"density": {"bar": "missed, with an error in a change of 9%, against a bar of 5.5% and 80% for predicting no change", "least_change_taken_as_resolved": "10%"}, "Young's modulus": {"bar": "unchecked", "least_change_taken_as_resolved": "22%"}}}, "atoms_in_the_cell": {"Si": 16, "Ta": 26, "W": 58}, "density_g_per_cm3": 16.137, "youngs_modulus_gpa": 183.37, "mean_coordination": 12.72, "mean_bond_length_angstrom": 2.86, "formation_energy_ev_per_atom": 0.122, "bulk_modulus_gpa": 245.66, "shear_modulus_gpa": 66.651, "failures": [], "structure_from_the_learned_potential": {"cubic_cell_side_angstrom": 11.77, "positions_angstrom": {"Si": [[6.117, 8.347, 1.14], [6.071, 6.461, 9.062], [9.943, 11.724, 6.108], [3.483, 6.863, 8.43], [7.533, 2.116, 8.376], [7.454, 5.549, 4.797], [1.992, 10.837, 2.196], [8.258, 6.925, 1.003], [5.142, 3.794, 0.285], [1.939, 10.288, 10.644], [8.434, 7.336, 8.311], [11.29, 4.688, 10.197], [0.148, 6.68, 2.443], [11.101, 2.778, 0.157], [10.584, 8.035, 7.52], [3.134, 0.787, 5.882]], "Ta": [[11.585, 10.483, 0.832], [9.281, 3.094, 9.989], [3.634, 10.342, 4.305], [7.748, 3.831, 0.784], [4.636, 8.309, 10.624], [1.767, 8.401, 1.319], [6.87, 1.546, 10.828], [7.397, 7.915, 3.456], [9.591, 4.237, 5.012], [11.759, 2.658, 8.683], [1.913, 2.658, 4.393], [0.09, 10.012, 8.595], [0.547, 1.318, 1.879], [1.237, 7.572, 7.283], [9.058, 7.374, 5.607], [2.626, 5.742, 3.145], [3.879, 8.078, 6.067], [2.567, 0.642, 0.117], [2.587, 5.41, 6.07], [1.547, 8.298, 4.328], [9.646, 10.115, 10.48], [5.061, 1.62, 7.834], [10.539, 5.36, 7.765], [8.625, 9.729, 1.475], [9.64, 2.447, 6.975], [0.135, 4.147, 2.739]], "W": [[7.15, 3.464, 3.485], [9.293, 5.812, 2.959], [6.015, 10.426, 2.733], [7.659, 8.298, 10.634], [9.651, 2.69, 2.364], [4.444, 7.963, 3.195], [4.981, 5.588, 4.79], [5.725, 0.694, 4.555], [4.662, 10.861, 7.044], [11.559, 6.363, 4.946], [4.365, 3.044, 5.294], [6.081, 5.8, 2.347], [0.326, 3.935, 6.119], [0.486, 0.874, 6.732], [7.02, 11.169, 9.181], [0.933, 11.468, 4.329], [10.174, 11.59, 3.026], [8.743, 9.734, 7.41], [11.091, 1.918, 4.494], [10.26, 5.149, 0.607], [10.634, 8.743, 3.195], [4.694, 3.434, 2.73], [11.766, 0.543, 10.462], [6.846, 3.101, 6.102], [1.16, 5.641, 0.244], [3.728, 5.243, 10.387], [5.185, 1.197, 1.078], [8.501, 1.452, 4.602], [6.654, 10.654, 11.71], [2.36, 0.432, 8.73], [8.704, 5.789, 10.306], [4.498, 11.401, 10.206], [1.833, 7.686, 10.359], [7.89, 4.883, 7.629], [11.136, 9.575, 5.629], [6.208, 9.445, 5.416], [9.493, 0.686, 0.232], [9.57, 0.45, 8.775], [1.951, 10.279, 6.509], [2.505, 2.843, 7.457], [6.023, 8.96, 8.295], [1.537, 5.193, 8.841], [7.402, 0.181, 6.696], [6.414, 4.015, 9.735], [6.502, 7.033, 6.561], [6.211, 6.083, 11.523], [3.798, 6.735, 0.883], [3.108, 9.355, 8.618], [10.65, 7.897, 0.54], [1.636, 3.004, 10.643], [4.076, 10.01, 1.052], [4.609, 4.619, 7.814], [8.351, 10.39, 4.406], [4.076, 2.411, 10.254], [2.68, 3.413, 1.19], [7.654, 0.749, 2.134], [11.087, 7.2, 9.842], [3.472, 0.971, 2.983]]}}, "structure_relaxed_by_dft": {"cubic_cell_side_angstrom": 11.763, "positions_angstrom": {"Si": [[6.087, 8.31, 1.14], [6.01, 6.471, 9.042], [9.926, 11.711, 6.176], [3.483, 6.873, 8.454], [7.522, 2.1, 8.365], [7.451, 5.509, 4.789], [1.916, 10.797, 2.191], [8.24, 6.874, 1.013], [5.14, 3.828, 0.34], [1.972, 10.251, 10.71], [8.393, 7.336, 8.31], [11.277, 4.706, 10.198], [0.182, 6.644, 2.466], [11.057, 2.744, 0.131], [10.552, 8.074, 7.548], [3.1, 0.773, 5.831]], "Ta": [[11.578, 10.429, 0.695], [9.279, 3.118, 9.935], [3.628, 10.342, 4.308], [7.758, 3.842, 0.727], [4.678, 8.257, 10.621], [1.759, 8.347, 1.356], [6.877, 1.553, 10.834], [7.396, 7.894, 3.478], [9.601, 4.221, 4.974], [0.029, 2.658, 8.68], [1.878, 2.689, 4.369], [0.116, 10.028, 8.584], [0.534, 1.307, 1.883], [1.217, 7.601, 7.312], [9.058, 7.343, 5.631], [2.629, 5.713, 3.182], [3.888, 8.104, 6.135], [2.54, 0.654, 0.12], [2.552, 5.512, 6.113], [1.57, 8.33, 4.316], [9.685, 10.037, 10.398], [5.042, 1.64, 7.903], [10.564, 5.378, 7.75], [8.609, 9.698, 1.43], [9.639, 2.481, 6.958], [0.106, 4.105, 2.684]], "W": [[7.132, 3.401, 3.46], [9.401, 5.92, 3.031], [6.008, 10.404, 2.701], [7.685, 8.297, 10.641], [9.595, 2.623, 2.342], [4.488, 7.926, 3.259], [5.002, 5.553, 4.864], [5.715, 0.689, 4.509], [4.682, 10.872, 7.057], [11.571, 6.428, 5.003], [4.343, 2.996, 5.321], [6.046, 5.758, 2.383], [0.346, 3.944, 6.125], [0.508, 0.934, 6.684], [7.051, 11.229, 9.131], [0.955, 11.492, 4.36], [10.222, 11.533, 2.988], [8.695, 9.717, 7.435], [11.062, 1.911, 4.47], [10.229, 5.122, 0.63], [10.633, 8.71, 3.185], [4.632, 3.472, 2.776], [0.026, 0.569, 10.43], [6.825, 3.098, 6.09], [1.177, 5.641, 0.219], [3.743, 5.199, 10.367], [5.198, 1.243, 1.09], [8.477, 1.414, 4.561], [6.59, 10.606, 11.65], [2.341, 0.432, 8.74], [8.733, 5.788, 10.303], [4.485, 11.411, 10.204], [1.858, 7.687, 10.386], [7.901, 4.892, 7.608], [11.126, 9.596, 5.61], [6.202, 9.468, 5.387], [9.499, 0.618, 0.23], [9.568, 0.481, 8.767], [1.95, 10.274, 6.539], [2.534, 2.848, 7.434], [6.008, 8.996, 8.312], [1.538, 5.214, 8.858], [7.393, 0.221, 6.648], [6.396, 4.018, 9.666], [6.489, 7.065, 6.537], [6.234, 6.058, 11.495], [3.821, 6.69, 0.934], [3.136, 9.387, 8.646], [10.629, 7.844, 0.562], [1.633, 3.039, 10.647], [4.037, 10.015, 1.02], [4.616, 4.707, 7.718], [8.371, 10.373, 4.38], [4.081, 2.447, 10.29], [2.644, 3.375, 1.21], [7.646, 0.688, 2.084], [11.098, 7.216, 9.85], [3.443, 0.944, 2.949]]}}, "run_times": ["tight r²SCAN relaxation in our DFT code, 6 runs (100 atoms): 33 to 157 s each on 16 vCPUs (AMD EPYC, Intel Xeon).", "r²SCAN relaxations in our DFT code at a strain of each sign, 16 runs (100 atoms): 58 to 199 s each on 16 vCPUs (AMD EPYC, Intel Xeon)."]}